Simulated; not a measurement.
{"formula": "Si", "crystal": "Si", "space_group": "Fd-3m", "property": "how much a point defect lowers the lattice thermal conductivity", "of": {"defect": "Cr between the atoms", "charge": 1, "unpaired_electrons": 5, "masses_amu": {"Cr": 52.0}, "1e20_per_cm3_as_percent_of_the_atoms": 0.2}, "series": ["Defects between the atoms in Si, at a charge of +1, as scatterers of heat", "Cr between the atoms in Si, at each charge, as a scatterer of heat", "Cr between the atoms in different crystals, at a charge of +1, as a scatterer of heat"], "method": {"programs": "VASP 6.6.1 for the forces, phono3py 4.13 for three-phonon scattering and the Boltzmann equation, FourPhonon 1.3 for four-phonon scattering, and our own scripts for the sum over the three lowest branches, isotope scattering (by Tamura's formula), relaxations, force constants and T-matrix", "steps": ["The defect's spin and starting structure were taken from a separate search of ours in VASP, among several structures. By that search's energies in r²SCAN, set against HSE06's band edges, this is its stable charge for Fermi levels from 0 to 0.93 eV above the valence-band top, in a gap of 1.14 eV.", "It was relaxed in r²SCAN in supercells of 64 and 216 sites, and from r²SCAN's structure in HSE06 and in PBEsol in 64, each at that method's own lattice constants, in a uniform background charge, with its spin held. Since one k-point can distort a defect in the small supercell, r²SCAN relaxed it there with 4 symmetric ones, and the force that one alone then leaves was taken out of the other two methods' relaxations. Its distances and stretching constants are given for the large supercell in r²SCAN, and for the small one in the other two. ", "In each of those, force constants were calculated for the guest and its first neighbours, and for any far-moved or spin-bearing atoms and their neighbours, by moves of ±0.02 Å, with symmetry used for equivalent atoms. HSE06 and PBEsol take the change from the small supercell to the large one from r²SCAN. Further out, to about 11 Å, the change in the force constants comes from the defect's strain and the pure crystal's third-order constants.", "Each phonon's rate of scattering is the T-matrix's, which holds to all orders for one defect in an endless crystal (after Mingo and others, 2010). It's averaged over the defect's orientations, multiplied by the concentration, and added to the phonon's other rates. A rate that is given for a frequency is a weighted mean over the phonons within about 12% of it, each scaled to it as the fourth power (or within about 20% and as the square, for the pure crystal's). So near a sharp resonance it can be far from the rate at that very frequency. Mass and bonds interfere, so their separate parts don't add up to the whole. A resonance here is a frequency at which one scattering channel's phase shift rises through an odd multiple of π/2, where that channel scatters as strongly as it can. It may be sharp or very broad, and is counted only if the shift goes on by at least 0.1π before it falls back. The shifts are found with the crystal's spectrum smoothed over about 0.2% of its highest frequency, so a resonance that needs a sharper feature of that spectrum, such as a flat band's edge, isn't counted. In 200 tests on coarser grids of frequencies and wavevectors, 96% gave the same result within 3%. In the others the lowest resonance moved by up to 60%, or was found on only one grid.", "The pure crystal was relaxed in each method, at 0 K and with no thermal expansion. HSE06's was relaxed in r²SCAN with the hybrid's change in the forces and stress added, as found in a supercell of 64 atoms.", "Its harmonic force constants come from moving each atom by ±0.02 Å, in r²SCAN in a supercell of 216 atoms. HSE06's and PBEsol's are those, plus the method's own difference from r²SCAN in 64 atoms. Each supercell has one k-point, away from Γ, and a cutoff of 420 eV.", "Its third- and fourth-order constants were fitted to the forces in small, randomly shaken supercells, in r²SCAN and in PBEsol. HSE06 has no fit of its own. It takes r²SCAN's, with the third order multiplied by 1.02, the ratio of the two methods' cubic forces in one shaken supercell.", "The conductivity is the lattice's alone, with three-phonon, four-phonon and natural isotope scattering, and is a mean over directions unless one is named. Relaxation times were summed over a mesh of 29,791 wavevectors, except in the three lowest branches, which our own script summed over 6,000 distinct ones that crowd towards Γ. There the three- and four-phonon rates are interpolated, with the three-phonon ones near Γ calculated on meshes two and four times as fine. For longer waves than were calculated, both are taken to fall as the square of the frequency. What the full solution of the Boltzmann equation adds to the relaxation times' result was taken from a mesh of 9,261 wavevectors, and the tunnelling between branches was added."], "known_error": "This method missed our pass mark against measurements at 300 K. For 11 impurities that give few free carriers, r²SCAN's added thermal resistivity is typically off by a factor of 1.6, either way, where the mark was 1.5. The worst three are off by 2.5 to 3, and the conductivity itself typically by 22%. Of 21 pairs of their samples that differ clearly, 15 are in the right order. A twelfth impurity gave no result. No interstitial is in that check. It's much worse for dopants that give free carriers. For five in Si, 3C-SiC and GaN, the measured added resistivity is typically four times r²SCAN's, and can be far more, probably because the carriers' own scattering is left out. So these values aren't those of a crystal with that many free carriers. The change in the force constants is cut off beyond the nearest atoms, in every method alike. Against r²SCAN's own forces for a frozen sound wave, on ten dopants, that put the bonds' part of the scattering off by about 10% in the middle of the acoustic band, and by a typical factor of 1.5 (2.7 at worst) at the lowest frequencies tested, either way. Against published calculations of 12 defects, r²SCAN's added resistivity is within 40% for nine. For three shallow dopants it's about two to four times smaller than theirs, which we haven't explained."}, "results": {"r²SCAN": {"mean_conductivity_at_300_K_without_free_carriers_W_per_m_K": {"pure": 159, "1e17 per cm³": 158, "1e18 per cm³": 156, "1e19 per cm³": 136, "1e20 per cm³": 81.6, "1e21 per cm³": 31.7}, "defects_per_cm3_that_lower_it_by": {"a tenth": 6.1e+18, "half": 1.1e+20}, "with_1e20_defects_per_cm3": {"fall_at_300_K_percent": 49, "added_thermal_resistivity_at_300_K_m_K_per_kW": 6.0, "conductivity_at_300_K_with_part_of_the_scattering_W_per_m_K": {"the change of the bonds alone, as if the guest had no mass": 132}, "other_conductivities_W_per_m_K": {"at 200 K": {"pure": 285, "with_defects": 122}, "at 400 K": {"pure": 110, "with_defects": 63.3}, "at 600 K": {"pure": 67.1, "with_defects": 44.1}, "with boundaries that limit free paths to 20 nm, at 300 K": {"pure": 17.9, "with_defects": 13.1}, "with boundaries that limit free paths to 100 nm, at 300 K": {"pure": 46.2, "with_defects": 25.1}, "with boundaries that limit free paths to 1000 nm, at 300 K": {"pure": 95.0, "with_defects": 41.7}}, "below_which_half_of_the_heat_is_carried_by_relaxation_times_at_300_K": {"frequency_THz": {"pure": 3.1}, "free_path_nm": {"pure": 370}}, "mean_scattering_rates_of_phonons_at_300_K_per_ns": {"1 THz": {"by_the_defects": 0.11, "by_their_bonds_alone": 0.0025, "in_the_pure_crystal": 0.95}, "1.5 THz": {"by_the_defects": 0.73, "by_their_bonds_alone": 0.012, "in_the_pure_crystal": 2.5}, "2 THz": {"by_the_defects": 3.5, "by_their_bonds_alone": 0.04, "in_the_pure_crystal": 5.5}, "3 THz": {"by_the_defects": 100, "by_their_bonds_alone": 0.54, "in_the_pure_crystal": 14}, "4 THz": {"by_the_defects": 110, "by_their_bonds_alone": 13, "in_the_pure_crystal": 41}, "6 THz": {"by_the_defects": 130, "by_their_bonds_alone": 40, "in_the_pure_crystal": 53}}}, "lowest_resonance": {"frequency_THz": 6.8}, "the_guest's_neighbours": [{"to": "4 Si", "distance_Å": 2.47, "stretching_constant_eV_per_Å2": 4.9}, {"to": "6 Si", "distance_Å": 2.74, "stretching_constant_eV_per_Å2": 1.3}], "principal_stiffnesses_against_moving_that_atom_alone_eV_per_Å2": {"Cr": [6.3, 6.3, 6.3]}}, "HSE06": {"mean_conductivity_at_300_K_without_free_carriers_W_per_m_K": {"pure": 167, "1e17 per cm³": 167, "1e18 per cm³": 164, "1e19 per cm³": 143, "1e20 per cm³": 85.9, "1e21 per cm³": 33.3}, "defects_per_cm3_that_lower_it_by": {"a tenth": 5.9e+18, "half": 1.1e+20}, "with_1e20_defects_per_cm3": {"fall_at_300_K_percent": 49, "added_thermal_resistivity_at_300_K_m_K_per_kW": 5.7, "conductivity_at_300_K_with_part_of_the_scattering_W_per_m_K": {"the change of the bonds alone, as if the guest had no mass": 139}, "other_conductivities_W_per_m_K": {"at 200 K": {"pure": 302, "with_defects": 129}, "at 400 K": {"pure": 116, "with_defects": 66.7}, "at 600 K": {"pure": 70.9, "with_defects": 46.6}, "with boundaries that limit free paths to 20 nm, at 300 K": {"pure": 18.1, "with_defects": 13.3}, "with boundaries that limit free paths to 100 nm, at 300 K": {"pure": 46.6, "with_defects": 25.4}, "with boundaries that limit free paths to 1000 nm, at 300 K": {"pure": 97.0, "with_defects": 42.5}}, "below_which_half_of_the_heat_is_carried_by_relaxation_times_at_300_K": {"frequency_THz": {"pure": 3.0}, "free_path_nm": {"pure": 440}}, "mean_scattering_rates_of_phonons_at_300_K_per_ns": {"1 THz": {"by_the_defects": 0.11, "by_their_bonds_alone": 0.0037, "in_the_pure_crystal": 0.88}, "1.5 THz": {"by_the_defects": 0.72, "by_their_bonds_alone": 0.019, "in_the_pure_crystal": 2.3}, "2 THz": {"by_the_defects": 3.5, "by_their_bonds_alone": 0.065, "in_the_pure_crystal": 5.0}, "3 THz": {"by_the_defects": 100, "by_their_bonds_alone": 0.8, "in_the_pure_crystal": 13}, "4 THz": {"by_the_defects": 110, "by_their_bonds_alone": 16, "in_the_pure_crystal": 39}, "6 THz": {"by_the_defects": 120, "by_their_bonds_alone": 42, "in_the_pure_crystal": 56}}}, "lowest_resonance": {"frequency_THz": 6.8}, "the_guest's_neighbours": [{"to": "4 Si", "distance_Å": 2.47, "stretching_constant_eV_per_Å2": 4.9}, {"to": "6 Si", "distance_Å": 2.74, "stretching_constant_eV_per_Å2": 1.5}], "principal_stiffnesses_against_moving_that_atom_alone_eV_per_Å2": {"Cr": [6.4, 6.4, 6.4]}}, "PBEsol": {"mean_conductivity_at_300_K_without_free_carriers_W_per_m_K": {"pure": 127, "1e17 per cm³": 127, "1e18 per cm³": 125, "1e19 per cm³": 112, "1e20 per cm³": 71.6, "1e21 per cm³": 28.8}, "defects_per_cm3_that_lower_it_by": {"a tenth": 8e+18, "half": 1.4e+20}, "with_1e20_defects_per_cm3": {"fall_at_300_K_percent": 44, "added_thermal_resistivity_at_300_K_m_K_per_kW": 6.1, "conductivity_at_300_K_with_part_of_the_scattering_W_per_m_K": {"the change of the bonds alone, as if the guest had no mass": 107}, "other_conductivities_W_per_m_K": {"at 200 K": {"pure": 231, "with_defects": 108}, "at 400 K": {"pure": 87.3, "with_defects": 54.7}, "at 600 K": {"pure": 52.9, "with_defects": 37.5}, "with boundaries that limit free paths to 20 nm, at 300 K": {"pure": 15.3, "with_defects": 11.6}, "with boundaries that limit free paths to 100 nm, at 300 K": {"pure": 36.2, "with_defects": 21.7}, "with boundaries that limit free paths to 1000 nm, at 300 K": {"pure": 73.1, "with_defects": 36.4}}, "below_which_half_of_the_heat_is_carried_by_relaxation_times_at_300_K": {"frequency_THz": {"pure": 2.6}, "free_path_nm": {"pure": 540}}, "mean_scattering_rates_of_phonons_at_300_K_per_ns": {"1 THz": {"by_the_defects": 0.14, "by_their_bonds_alone": 0.0075, "in_the_pure_crystal": 1.1}, "1.5 THz": {"by_the_defects": 0.95, "by_their_bonds_alone": 0.038, "in_the_pure_crystal": 2.8}, "2 THz": {"by_the_defects": 4.8, "by_their_bonds_alone": 0.14, "in_the_pure_crystal": 6.3}, "3 THz": {"by_the_defects": 100, "by_their_bonds_alone": 6.0, "in_the_pure_crystal": 21}, "4 THz": {"by_the_defects": 83, "by_their_bonds_alone": 40, "in_the_pure_crystal": 66}, "6 THz": {"by_the_defects": 150, "by_their_bonds_alone": 70, "in_the_pure_crystal": 84}}}, "lowest_resonance": {"frequency_THz": 6.3}, "the_guest's_neighbours": [{"to": "4 Si", "distance_Å": 2.46, "stretching_constant_eV_per_Å2": 4.7}, {"to": "6 Si", "distance_Å": 2.72, "stretching_constant_eV_per_Å2": 1.3}], "principal_stiffnesses_against_moving_that_atom_alone_eV_per_Å2": {"Cr": [6.1, 6.1, 6.1]}}}, "agreement": "At 300 K, 1e20 of these defects per cm³ lower the mean conductivity by 49% in r²SCAN, 49% in HSE06 and 44% in PBEsol. So the methods agree closely on the added resistivity, whose largest value is 1.08 times the smallest. The lowest resonance is at 6.8 THz in r²SCAN, 6.8 THz in HSE06 and 6.3 THz in PBEsol.", "structure": {"host": {"cell_in_Å": {"r²SCAN": {"a": 5.44}, "HSE06": {"a": 5.432}, "PBEsol": {"a": 5.436}}, "sites_in_r²SCAN": [["Si", "8a", 0.125, 0.125, 0.125]], "origin_choice": 2, "starting_structure": "a measured one from the Crystallography Open Database"}, "the_guest's_place_in_r²SCAN_as_fractions_of_the_cell": [0.875, 0.375, 0.875], "nearby_atoms_in_r²SCAN_in_Å_from_the_guest_with_x_along_a_and_y_in_the_plane_of_a_and_b": [["Cr", 0.0, 0.0, 0.0], ["Si", 1.43, -1.43, 1.42], ["Si", 1.43, 1.42, -1.43], ["Si", -1.42, -1.43, -1.43], ["Si", -1.43, 1.43, 1.43], ["Si", 2.74, 0.0, 0.0], ["Si", 0.0, 0.0, 2.74], ["Si", 0.0, -2.74, 0.0], ["Si", 0.0, 2.74, 0.0], ["Si", 0.0, 0.0, -2.74], ["Si", -2.74, 0.0, 0.0]]}, "notes": {"on all the methods": ["These values are for this defect alone, spread at random, with no clusters or precipitates. The higher concentrations may be far more than the crystal can dissolve.", "A charged defect comes with free carriers or with other defects that balance its charge, and their own scattering is left out, as is any heat that carriers conduct. For a shallow dopant, the free carriers can scatter more than the dopant does.", "Scattering by the defect's spin, or by its hopping between equivalent distortions, is left out.", "Spin–orbit coupling is left out.", "In r²SCAN, the added resistivity at 1e20 per cm³ changes by 2.2% without the finest mesh of wavevectors, by relaxation times.", "The pure crystal's own force constants and scattering rates were calculated once beforehand, in 83 core-hours, which the runs below leave out.", "VASP prints its BRMIX warning once in a charged cell's first, rough run, since that starts from neutral atoms' density. That one is harmless."], "on PBEsol": ["Left free, it lost some of the symmetry of r²SCAN's structure in the small supercell, but gained under 1 meV by that. The single k-point lacks that symmetry too and is the likely cause, so it was relaxed again with the symmetry held, and that is the structure used."]}, "run_times": ["r²SCAN relaxation in VASP, 2 runs (65 to 217 atoms): 684 to 1,273 s each on 32 vCPUs (Intel Xeon).", "r²SCAN relaxation in VASP (65 atoms): 88 s on 16 vCPUs (AMD EPYC).", "r²SCAN force constants in VASP (65 atoms): 947 s on 16 vCPUs (AMD EPYC).", "the change in the force constants, and the supercell's stability, 4 runs: 2 s each on 4 vCPUs (AMD EPYC, Intel Xeon).", "r²SCAN force constants in VASP, 3 runs (217 atoms): 2,989 to 4,536 s each on 32 vCPUs (AMD EPYC, Intel Xeon).", "the T-matrix, and the Boltzmann equation in phono3py, 3 runs: 255 to 427 s each on 16 vCPUs (AMD EPYC, Intel Xeon).", "the scattering's phase shifts, for any resonances, 3 runs: 57 to 78 s each on 16 vCPUs (AMD EPYC).", "HSE06 relaxation in VASP (65 atoms): 550 s on 16 vCPUs (AMD EPYC).", "HSE06 single point, with the orbitals' phases, in VASP (65 atoms): 323 s on 16 vCPUs (AMD EPYC).", "HSE06 force constants in VASP, 3 runs (65 atoms): 1,492 to 2,399 s each on 16 vCPUs (AMD EPYC, Intel Xeon).", "PBEsol relaxation in VASP, 2 runs (65 atoms): 178 to 188 s each on 16 vCPUs (AMD EPYC).", "PBEsol force constants in VASP (65 atoms): 387 s on 16 vCPUs (AMD EPYC)."]}